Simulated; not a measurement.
{"formula": "Al4SnSe7", "space_group": "Pc", "property": "point defect", "of": {"defect": "Se on Al's site", "site": ["Al", "2a", 0, 0.0598, 0]}, "method": {"name": "r²SCAN+rVV10 supercell at one k-point, searched from several starting structures in PBEsol, corrected for its size, and set against HSE06's band edges", "program": "VASP 6.6.1, with our DFT code for the band edges and the permittivity, and pydefect 0.10.1 for the correction", "known_error": "This sort of defect wasn't checked systematically, but donors' levels deeper than 0.1 eV were 0.4 eV from measured ones on average, and anion vacancies' 0.6 eV, and localised holes were up to 0.8 eV too deep; formation energies were 0.5 eV off for Schottky and Frenkel pairs, nearly all in halides, and a like calculation of neutral oxygen vacancies was 0.8 eV off."}, "notes": ["Charges from +3 to −3 were calculated, in a supercell of 48 atoms whose images lie 10.1 Å apart. There, at one mean-value k-point, away from Γ, VASP relaxed 30 defect structures with PBEsol, and then, with r²SCAN+rVV10, the best at each charge that the defect held. A relaxation stops, often at its first step in the second functional, once it is predicted to gain under 4 meV more in the first or 8 meV in the second, and that gain is counted. One that runs out of steps may have up to 50 meV left. The size correction (after Kumagai and Oba) uses a static permittivity of 7.3 to 19.4 by axis. Of the four sites that Al has, only three were calculated.", "The remaining notes are on the crystal's structure and ground state.", "The gap in r²SCAN+rVV10 is typically 20 to 30% too narrow, by our tests."], "caution": "Some of these results are doubtful; see the notes after them.", "structure": {"cell": {"a": 7.597, "b": 6.685, "c": 13.022, "beta": 106.45}, "sites": [["Al", "2a", 0, 0.0598, 0], ["Al", "2a", 0.2489, 0.4235, 0.5067], ["Al", "2a", 0.3708, 0.2467, 0.2404], ["Al", "2a", 0.5041, 0.0722, 0.0025], ["Sn", "2a", 0.8457, 0.3657, 0.1917], ["Se", "2a", 0.0914, 0.0582, 0.1922], ["Se", "2a", 0.2144, 0.2437, 0.9266], ["Se", "2a", 0.3669, 0.4165, 0.693], ["Se", "2a", 0.4807, 0.2654, 0.4364], ["Se", "2a", 0.6058, 0.053, 0.1946], ["Se", "2a", 0.7304, 0.2618, 0.9534], ["Se", "2a", 0.958, 0.2732, 0.4354]], "relaxed_in": "r²SCAN+rVV10", "starting_structure": "a guess, made by putting other elements into another crystal's structure, and relaxing or resizing it with learned potentials"}, "values": {"host_band_gap_eV": 3.21, "stable_charges": [3, 2, 1, 0, -1, -3], "transition_levels": [{"charges": "+3/+2", "above_valence_band_eV": 0.09, "below_conduction_band_eV": 3.12}, {"charges": "+2/+1", "above_valence_band_eV": 0.16, "below_conduction_band_eV": 3.05}, {"charges": "+1/0", "above_valence_band_eV": null, "below_conduction_band_eV": null}, {"charges": "0/-1", "above_valence_band_eV": 1.44, "below_conduction_band_eV": 1.77, "kind": "hole localised at the defect"}, {"charges": "-1/-3", "above_valence_band_eV": 2.07, "below_conduction_band_eV": 1.14}], "formation_energy_with_fermi_level_at_valence_band_top_eV": {"+3": 1.26, "+2": 1.35, "+1": 1.51, "0": 2.14, "-1": 3.58, "-2": 5.82, "-3": 7.71}, "formation_energy_with_fermi_level_in_mid_gap_eV": 1.97, "growth_for_these_energies": {"favours_the_defect": "most", "chemical_potentials_from_elements_at_0_K_eV": {"Se": -0.29, "Al": -2.06}, "in_equilibrium_with": ["solid Al₂Se₃ (structure by analogy)", "solid SnSe₂ from the Materials Project"]}, "opposite_growth": {"chemical_potentials_from_elements_at_0_K_eV": {"Se": -1.04, "Al": -0.93}, "in_equilibrium_with": ["elemental Sn", "solid Al₂Se₃ (structure by analogy)"], "adds_to_formation_energy_eV": 1.88}, "unpaired_electrons": {"+3": 0, "+2": 1, "+1": 0, "0": 1, "-1": 0, "-3": 0}, "capture_of_a_carrier": {"charge_before": 0, "captures": "electron", "zero_phonon_line_eV": 1.77, "relaxation_energy_eV": 0.44, "mean_phonon_energy_meV": 34, "huang_rhys_factor": null, "classical_barrier_to_nonradiative_capture_eV": 1.02, "emission_peak_if_radiative_eV": 1.33, "emission_width_at_300_K_eV": 0.38}}, "ground_state": {"method": "r²SCAN+rVV10", "program": "our DFT code", "energy_above_hull_meV_per_atom": 0, "magnetic_order": "none"}, "notes_on_the_results": {"notes": ["Aligned by the mean electrostatic potential, HSE06's valence-band top lies 0.26 eV below r²SCAN+rVV10's, and its conduction-band bottom 0.16 eV above r²SCAN+rVV10's, whose gap is 2.79 eV with the supercell's settings. These values leave out spin–orbit coupling, which narrows the ground state's gap by 0.07 eV. Unless it is said below, a deep level stays put while those edges move, so its depth changes by that edge's shift.", "The level (+1/0) isn't settled, since if the localised hole comes out too deep, it comes out too near the valence band. The crossing (+1/−1) doesn't depend on that, and lies 1.03 eV above the valence-band top. At the level (0/−1) the hole is localised on a pair of Se that were 3.36 Å apart. Its energy is taken from the orbital that it empties, in the distorted cell with that orbital filled, since r²SCAN would spread it out, and moves with the valence-band top from r²SCAN to HSE06. The level (−1/−3) takes more than one electron at once (negative U), and there the charge −2 lies 0.17 eV higher.", "At a charge of +3, it has 3 Se at 2.33 to 2.55 Å, where Al had 4 Se at 2.37 to 2.44 Å (of which 1 Se is now 3.01 Å away), and one Se atom has moved 1.0 Å away from the defect's site, and two Se have formed a bond of 2.41 Å. At a charge of +2, with one unpaired electron and 83% of the atoms' spin on five Se, it has 3 Se at 2.39 to 2.67 Å, where Al had 4 Se at 2.37 to 2.44 Å (of which 1 Se is now 2.94 Å away), and one Se atom has moved 0.8 Å away from the defect's site, and two Se have formed a bond of 2.57 Å. At a charge of +1, it has 4 Se at 2.50 to 2.76 Å, where Al had 4 Se at 2.37 to 2.44 Å. At a charge of −1, it has 3 Se at 2.45 to 2.81 Å and 1 Al at 2.90 Å, where Al had 4 Se at 2.37 to 2.44 Å (of which 1 Se is now 3.36 Å away), and lies 0.9 Å off the site. At a charge of −3, it has 3 Al at 2.47 to 2.98 Å and 2 Se at 2.57 to 2.73 Å, where Al had 4 Se at 2.37 to 2.44 Å (of which 2 Se are now 3.32 to 3.49 Å away), and lies 1.1 Å off the site, and one Se atom has moved 0.9 Å away from the defect's site. At a charge of 0 the defect has the localised hole. It is shared by two Se, which close from 3.36 to 3.08 Å and hold 39% of its orbital each. Another bond of 2.81 Å, between two Se, shortens by 0.16 Å.", "At a charge of 0 the defect can capture an electron from the conduction-band bottom, which frees 1.77 eV. The atoms then move, by 11.4 amu^½ Å in mass-weighted distance, and give 0.44 eV to phonons, so the emission peaks at 1.33 eV. Of that relaxation, 0.18 eV is the correction for the cell's size, mostly for the ions' polarisation beyond it. The motion and its forces are only those within the cell. By the forces that set off that motion, the phonons' mean energy is 34 meV, and so the Huang–Rhys factor is 13. That makes the band 0.29 eV wide at half its height in the cold, and 0.38 eV at 300 K. The two states' parabolas cross 1.0 eV up, which is the classical barrier to capture without light. Any error in HSE06's gap passes into these energies. Stiff modes rule the phonons' mean energy, and far softer ones the atoms' motion, so that Huang–Rhys factor can't be trusted. The electron is taken from its band's edge, though by this method it first traps itself in this crystal, by 0.16 eV, which would lower the zero-phonon line by as much. In our tests in GaN, this method's emission peaks were 0.15 to 0.9 eV too low.", "It didn't settle on every site, so a lower one may have been missed. That near the valence-band top, and at so high a charge, (+3/+2) and (+2/+1) may not lie in the gap at all, given the error of the correction for the cell's size.", "By this method a hole also traps itself in the perfect crystal, by perhaps 0.23 eV, so no more than the rest of its depth binds it to the defect.", "These numbers aren't settled, and are only for information. Counted from the valence-band top, the runs put the level (+1/0) at 0.62 eV.", "With the Fermi level less than 0.64 eV below the conduction-band bottom its energy is below zero, so it would form until it had pushed the Fermi level back.", "The level (+3/+2) lies inside r²SCAN's own valence band, and would leave the gap if it moved with that edge to HSE06's. The level (+2/+1) lies inside r²SCAN's own valence band, and would leave the gap if it moved with that edge to HSE06's. By this method, the last hole at a charge of +3 and +2 is bound hardly more deeply, if at all, than one that traps itself in the perfect crystal, which gains perhaps 0.23 eV with its self-interaction avoided. So it may belong or pass to the host, and those charges may not be stable. The charge +2 is stable by only 0.04 eV, which is within this method's error, so it may not be stable at all. Only the nearest neighbours are listed, so longer bonds may be left out. HSE06 often makes so wide a gap too narrow, by a few tenths of an eV or, in the widest, by over 2 eV, so levels may lie further from one edge or both than is given, and one just inside the true gap may be missed. The edges' error also passes into the formation energies of charged states, and of those with a shallow or localised carrier."]}, "run_times": {"this_property": ["Our DFT code, r²SCAN single point (24 atoms, 18 k-points): 26 s on 4 vCPUs (AMD EPYC).", "Our DFT code, r²SCAN single point (24 atoms, 72 k-points): 26 s on 16 vCPUs (AMD EPYC).", "Our DFT code, r²SCAN single point with band energies, 5 runs (24 atoms): from 15 s (18 k-points, bands at 8 k-points) to 51 s (18 k-points, bands at 69 k-points) on 16 vCPUs (AMD EPYC), summing to 2.4 min.", "Our DFT code, HSE06 single point with band energies (24 atoms, 18 k-points, bands at 5 k-points): 4.8 min on 32 vCPUs (AMD EPYC).", "Our DFT code, r²SCAN DFPT Γ-point phonons, permittivity and Born charges with their ground state (24 atoms, 18 k-points, further k-points of its own for the field's response): 2.7 min on 16 vCPUs (AMD EPYC).", "Our DFT code, r²SCAN DFPT Γ-point phonons with their ground state (24 atoms, 60 k-points): 3.5 min on 16 vCPUs (AMD EPYC).", "pydefect, finite-size charge corrections, 41 runs: 2 to 4 s each on 4 vCPUs, summing to 94 s.", "Its runs, timed or not, include those on the perfect crystal, and any on an element, but not those behind its hull of competing phases."]}}